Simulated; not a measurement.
{"series": "Ions by the loss of NH3 from TiClₙ(NH3), in the gas", "what_changes": "the number of Cl ligands, n", "about": "These values are gathered from the members' own records, and the series may have further members that aren't given here. A pair of members is compared in the methods that have both. The methods disagree on it if two put it in opposite orders, each by more than any stated margin, and it's otherwise too close to tell if one is within that margin. Signs are counted likewise. A percentage is null where the mean size is within the margin. Agreement between methods doesn't show that they're right.", "quantities": [{"quantity": "the threshold at 0 K of dissociative ionisation, in eV", "methods_and_checks": ["A threshold is the least energy that an electron has to bring for the parts at rest, with no barrier or resonance calculated, and a negative one means that the step gives out energy. Single points in PySCF, in a triple-zeta basis with diffuse functions (quadruple zeta for CCSD(T)), on ωB97X-D3(BJ) structures, with a shared spin–orbit shift and, unless the value is vertical, zero-point energy. A member may never have been made. Each ion has the lowest form that any start reached. Other isomers weren't searched for, and may lie lower. The check that follows covers only the members that are marked as within it. On 16 measured thresholds of dissociative ionisation (of halomethanes, three hydrides and three carbonyls), ωB97M-V is off by a mean of 0.25 eV (2.1%), which passes the limit of 3% that was set beforehand, as do its trends."], "members": [{"member": "e⁻ + Ti(NH3) → Ti⁺ + NH3 + 2 e⁻", "note": "ωB97M-V is 0.50 eV from CCSD(T) for this value, so the main value is unsure.", "ωB97M-V": 7.22, "PBE0-D3(BJ)": 7.2, "r²SCAN-D4": 7.07, "B2GP-PLYP-D3(BJ)": 7.42, "CCSD(T)": 7.71}, {"member": "e⁻ + TiCl(NH3) → TiCl⁺ + NH3 + 2 e⁻", "note": "The doublet of TiCl(NH3) lies too close to its quartet to be sure of its spin.", "ωB97M-V": 7.94, "PBE0-D3(BJ)": 8.17, "r²SCAN-D4": 8.31, "B2GP-PLYP-D3(BJ)": 8.05, "CCSD(T)": 8.08}, {"member": "e⁻ + TiCl3(NH3) → TiCl3⁺ + NH3 + 2 e⁻", "note": "CCSD(T) is unsure, since its triples move it by 0.77 eV for this value.", "ωB97M-V": 10.46, "PBE0-D3(BJ)": 10.25, "r²SCAN-D4": 9.83, "B2GP-PLYP-D3(BJ)": 10.03, "CCSD(T)": 10.16}, {"member": "e⁻ + TiCl4(NH3) → TiCl4⁺ + NH3 + 2 e⁻", "ωB97M-V": 11.98, "PBE0-D3(BJ)": 11.82, "r²SCAN-D4": 11.76, "B2GP-PLYP-D3(BJ)": 11.93, "CCSD(T)": 12.05}], "agreement": {"margin": 0.05, "all methods": {"on_each_member's_sign": {"agree": 4, "disagree": 0}, "on_each_pair's_order": {"agree": 6, "disagree": 0}}, "PBE0-D3(BJ) against ωB97M-V": {"on_each_member's_sign": {"agree": 4, "disagree": 0}, "on_each_pair's_order": {"agree": 6, "disagree": 0}, "mean_difference": -0.04, "mean_absolute_difference_as_percent_of_the_mean_size": 1.6, "mean_absolute_difference_in_changes_between_members_as_percent_of_their_mean_size": 8.7}, "r²SCAN-D4 against ωB97M-V": {"on_each_member's_sign": {"agree": 4, "disagree": 0}, "on_each_pair's_order": {"agree": 6, "disagree": 0}, "mean_difference": -0.158, "mean_absolute_difference_as_percent_of_the_mean_size": 3.6, "mean_absolute_difference_in_changes_between_members_as_percent_of_their_mean_size": 18.3}, "B2GP-PLYP-D3(BJ) against ωB97M-V": {"on_each_member's_sign": {"agree": 4, "disagree": 0}, "on_each_pair's_order": {"agree": 6, "disagree": 0}, "mean_difference": -0.0425, "mean_absolute_difference_as_percent_of_the_mean_size": 2.1, "mean_absolute_difference_in_changes_between_members_as_percent_of_their_mean_size": 12.2}, "CCSD(T) against ωB97M-V": {"on_each_member's_sign": {"agree": 4, "disagree": 0}, "on_each_pair's_order": {"agree": 6, "disagree": 0}, "mean_difference": 0.1, "mean_absolute_difference_as_percent_of_the_mean_size": 2.7, "mean_absolute_difference_in_changes_between_members_as_percent_of_their_mean_size": 14.5}}}, {"quantity": "the threshold at 0 K of dissociative attachment, with the electron on what remains, in eV", "methods_and_checks": ["A threshold is the least energy that an electron has to bring for the parts at rest, with no barrier or resonance calculated, and a negative one means that the step gives out energy. Single points in PySCF, in a triple-zeta basis with diffuse functions (quadruple zeta for CCSD(T)), on ωB97X-D3(BJ) structures, with a shared spin–orbit shift and, unless the value is vertical, zero-point energy. A member may never have been made. Each ion has the lowest form that any start reached. Other isomers weren't searched for, and may lie lower. Thresholds of attachment aren't checked against measurements."], "members": [{"member": "e⁻ + Ti(NH3) → Ti⁻ + NH3", "ωB97M-V": 0.56, "PBE0-D3(BJ)": 0.4, "r²SCAN-D4": 0.13, "B2GP-PLYP-D3(BJ)": 0.72, "CCSD(T)": 0.73}, {"member": "e⁻ + TiCl(NH3) → TiCl⁻ + NH3", "note": "The doublet of TiCl(NH3) lies too close to its quartet to be sure of its spin.", "ωB97M-V": -0.14, "PBE0-D3(BJ)": 0.13, "r²SCAN-D4": 0.25, "B2GP-PLYP-D3(BJ)": -0.04, "CCSD(T)": -0.21}, {"member": "e⁻ + TiCl3(NH3) → TiCl3⁻ + NH3", "ωB97M-V": -0.89, "PBE0-D3(BJ)": -0.77, "r²SCAN-D4": -0.67, "B2GP-PLYP-D3(BJ)": -0.72, "CCSD(T)": -0.66}, {"member": "e⁻ + TiCl4(NH3) → TiCl4⁻ + NH3", "note": "ωB97M-V is 0.38 eV from CCSD(T) for this value, so the main value is unsure. CCSD(T) is unsure, since its triples move it by 0.70 eV for this value.", "ωB97M-V": -2.45, "PBE0-D3(BJ)": -2.17, "r²SCAN-D4": -1.8, "B2GP-PLYP-D3(BJ)": -1.99, "CCSD(T)": -2.07}], "agreement": {"margin": 0.05, "all methods": {"on_each_member's_sign": {"agree": 3, "disagree": 1}, "on_each_pair's_order": {"agree": 5, "disagree": 1}}, "PBE0-D3(BJ) against ωB97M-V": {"on_each_member's_sign": {"agree": 3, "disagree": 1}, "on_each_pair's_order": {"agree": 6, "disagree": 0}, "mean_difference": 0.128, "mean_absolute_difference_as_percent_of_the_mean_size": 20.5, "mean_absolute_difference_in_changes_between_members_as_percent_of_their_mean_size": 15.0}, "r²SCAN-D4 against ωB97M-V": {"on_each_member's_sign": {"agree": 3, "disagree": 1}, "on_each_pair's_order": {"agree": 5, "disagree": 1}, "mean_difference": 0.208, "mean_absolute_difference_as_percent_of_the_mean_size": 41.8, "mean_absolute_difference_in_changes_between_members_as_percent_of_their_mean_size": 34.9}, "B2GP-PLYP-D3(BJ) against ωB97M-V": {"on_each_member's_sign": {"agree": 3, "disagree": 0, "too_close_to_tell": 1}, "on_each_pair's_order": {"agree": 6, "disagree": 0}, "mean_difference": 0.223, "mean_absolute_difference_as_percent_of_the_mean_size": 22.0, "mean_absolute_difference_in_changes_between_members_as_percent_of_their_mean_size": 11.1}, "CCSD(T) against ωB97M-V": {"on_each_member's_sign": {"agree": 4, "disagree": 0}, "on_each_pair's_order": {"agree": 6, "disagree": 0}, "mean_difference": 0.178, "mean_absolute_difference_as_percent_of_the_mean_size": 21.0, "mean_absolute_difference_in_changes_between_members_as_percent_of_their_mean_size": 14.4}}}]}